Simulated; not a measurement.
{"formula": "CaCoZn", "space_group": "Cm", "property": "electric field gradients and quadrupole couplings", "method": {"name": "r²SCAN", "program": "dft", "known_error": "In our tests on 74 crystals, none a known magnet or with a U, 83 quadrupole couplings lay typically 10% from the measured ones, but small ones can be far off, and in four salts with nearly degenerate d orbitals Fe's Mössbauer splittings were mostly 1.6 to 3 times too large."}, "notes": ["The gradients are for atoms at rest. Vzz is the tensor's principal value of largest size. A coupling is the size of eQVzz/h, for the isotope's tabulated quadrupole moment Q (Stone, IAEA, INDC(NDS)-0833, 2021). A site's number counts its element's sites in the structure's order.", "The gradients are those of the magnetic state, whose order, uneven filling of the orbitals or slight distortion can give a site a gradient or an asymmetry that the structure's symmetry forbids. Where it makes a site's atoms differ, the largest is given. An NQR line leaves out the hyperfine field of that order, which would split it.", "The remaining notes are on the crystal's structure and ground state.", "r²SCAN puts the magnetic metals Cr, Fe and Co too low in energy beside many of their compounds, so one that has been made can seem unstable, most of all where that element is among its competing phases.", "r²SCAN can give a metal moments that are too large, or that the real one lacks, and can choose the wrong order."], "caution": "Some of these results are doubtful; see the notes after them.", "values": {"sites": {"Ca1": {"Vzz_1e21_V_per_m2": -2.27, "asymmetry": 0.23, "isotope": "43Ca", "quadrupole_coupling_size_MHz": 2.24, "highest_NQR_line_MHz": 0.477}, "Ca2": {"Vzz_1e21_V_per_m2": -4.09, "asymmetry": 0.08, "isotope": "43Ca", "quadrupole_coupling_size_MHz": 4.04, "highest_NQR_line_MHz": 0.865}, "Co1": {"Vzz_1e21_V_per_m2": -3.59, "asymmetry": 0.79, "Vzz_axis": "at 64° to its shortest bond (to Co)", "isotope": "59Co", "quadrupole_coupling_size_MHz": 36.5, "highest_NQR_line_MHz": 7.29}, "Co2": {"Vzz_1e21_V_per_m2": -1.25, "asymmetry": 0.93, "Vzz_axis": "at 85° to its shortest bond (to Co)", "isotope": "59Co", "quadrupole_coupling_size_MHz": 12.7, "highest_NQR_line_MHz": 2.48}, "Zn1": {"Vzz_1e21_V_per_m2": 4.96, "asymmetry": 0.14, "isotope": "67Zn", "quadrupole_coupling_size_MHz": 14.6, "highest_NQR_line_MHz": 4.37}, "Zn2": {"Vzz_1e21_V_per_m2": 6.63, "asymmetry": 0.61, "isotope": "67Zn", "quadrupole_coupling_size_MHz": 19.6, "highest_NQR_line_MHz": 5.52}}}, "structure": {"cell": {"a": 10.472, "b": 4.062, "c": 5.317, "beta": 93.87}, "sites": [["Ca", "2a", 0, 0, 0], ["Ca", "2a", 0.4301, 0, 0.5036], ["Co", "2a", 0.1619, 0, 0.5358], ["Co", "2a", 0.6999, 0, 0.7435], ["Zn", "2a", 0.2732, 0, 0.9855], ["Zn", "2a", 0.7069, 0, 0.2612]], "relaxed_in": "r²SCAN", "starting_structure": "a calculated one from the Alexandria database"}, "ground_state": {"method": "r²SCAN", "program": "dft", "energy_above_hull_meV_per_atom": 117, "magnetic_order": "ferromagnetic"}, "notes_on_the_results": {"notes": ["By Löwdin's projections, Co1's d orbitals hold 7.89 electrons, and dxy + dx²−y² − (dxz + dyz)/2 − dz² is −0.15, with z along the axis of Vzz; Co2's d orbitals hold 7.87 electrons, and dxy + dx²−y² − (dxz + dyz)/2 − dz² is −0.18, with z along the axis of Vzz. These counts move charge from anions to cations, so they compare only between sites with like neighbours, and to about 0.03 electron. A positive imbalance makes Vzz more positive, but uneven p orbitals, which aren't counted, often outweigh it.", "At Ca1, Ca2, Zn1 and Zn2, a coarser mesh of k-points may change the gradient by up to a quarter, or by 0.04 × 10²¹ V/m² where it is small.", "Where the asymmetry is near 1, Vzz's sign and axis say little."]}, "run_times": {"this_property": ["r²SCAN single point with electric field gradients, 2 runs (6 atoms, spin-polarised): 2.1 min (1,728 k-points) and 5.9 min (3,520 k-points) on 16 vCPUs (Intel Xeon).", "r²SCAN single point (6 atoms, 768 k-points, spin-polarised): 80 s on 16 vCPUs (Intel Xeon).", "Together these used 2.5 vCPU-hours."]}}